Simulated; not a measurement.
{"formula": "K2CeBiSe4", "space_group": "P2/m", "property": "magnetic ordering temperature, exchange couplings and magnons", "method": {"name": "r²SCAN linear response, with a classical Monte Carlo", "program": "The DFT code and UppASD 6.0.2", "known_error": "Our tests had too few crystals with such spins to give its error."}, "notes": ["These values belong to the calculated collinear order, which may well not be the real one, and another order would have others.", "The spins are turned slightly, with all the electrons free to relax, and the energy is mapped on E = −Σ J e·e over pairs of unit vectors, so a positive J favours parallel spins.", "The response is on a k-mesh of 60 points, with 172 empty bands and a smearing of 0.05 eV.", "The Curie–Weiss temperature is much rougher than an ordering temperature, and can have the wrong sign where couplings compete.", "With the same couplings, quantum spins S would have mean-field and Curie–Weiss temperatures (S + 1)/S times as large as these classical ones.", "The remaining notes are on the crystal's structure and ground state.", "r²SCAN leaves the 4f electron of trivalent Ce at the Fermi level, which can make an insulator a metal. A partly filled 4f shell has several states in r²SCAN, and a calculation can end in one that is up to 0.1 eV per atom above the lowest.", "The ground state leaves out spin–orbit coupling, which may narrow or close its gap.", "Beside the open 4f shell of trivalent Ce, Eu or Yb, the gap in r²SCAN+rVV10 usually opens at the 4f levels, and was 4 to 8 times too narrow in our tests on five oxides.", "r²SCAN+rVV10 can choose the wrong magnetic order, or give one to a crystal that really has none."], "caution": "Some of these results are doubtful; see the notes after them.", "structure": {"cell": {"a": 7.475, "b": 4.317, "c": 7.971, "beta": 108.2}, "sites": [["K", "1a", 0, 0, 0], ["K", "1e", 0.5, 0.5, 0], ["Ce", "1f", 0, 0.5, 0.5], ["Bi", "1g", 0.5, 0, 0.5], ["Se", "2m", 0.2403, 0, 0.7149], ["Se", "2n", 0.2635, 0.5, 0.2849]], "relaxed_in": "r²SCAN+rVV10", "starting_structure": "a calculated one from the Alexandria database"}, "values": {"neel_temperature_K": null}, "ground_state": {"method": "r²SCAN+rVV10", "program": "dft", "energy_above_hull_meV_per_atom": 1, "magnetic_order": "antiferromagnetic", "kind_of_order_is_decided_in_this_method": false}, "notes_on_the_results": {"notes": ["Because of the f moments of Ce, none of the figures below is given as a value.", "In this calculation it is an insulator. Its spins are Ce 1.00 μB, with what they induce around them. Spin–orbit coupling is left out, and the functional describes the f moments of Ce badly, so what follows may be far from the truth.", "The chief couplings in meV, each with the first atom's number of such neighbours and how their spins lie: Ce–Ce −0.20 (2 at 4.32 Å, opposed), −0.02 (6 at 8.63 Å, parallel).", "All of one atom's couplings add up to: Ce +0.28 meV. In such a sum each counts as positive where it favours this order. The model fades them out between 7 and 14 Å, and each sum is of the faded ones, though the chief couplings are given whole. In the model, parallel spins lie 0.38 meV per spin above this order, with the structure held.", "Cooled in UppASD, the model ends in another collinear order, 0.07 meV per spin below this order. That gain is 33.4% of the cooled state's energy. In that state the Ce–Ce pairs at 7.48 Å that are opposed in this order have a mean cosine of +1.00, and the Ce–Ce pairs at 8.63 Å that are parallel in this order have a mean cosine of −0.33.", "In a classical Monte Carlo (UppASD) the cooled state orders at 0.69 K, against 1.6 K in mean field. That state isn't the collinear order that was calculated. Couplings from small turns may not hold so far from the calculated order, so they suggest only that turning some spins would lower it. The Curie–Weiss temperature is −1.8 K for these classical spins.", "In our tests this response put near neighbours' couplings up to about 4 meV too far in favour of the order that it started from. With couplings as weak as these, that can decide whether the order is stable, and raise its temperature and its magnons' energies and speeds.", "The remaining notes are on the crystal's structure and ground state.", "The magnetic order is undecided, since the states that were compared may fill their orbitals differently."]}, "run_times": {"this_property": ["r²SCAN single point (16 atoms, 36 k-points, spin-polarised, light settings): 21 s on 16 vCPUs (Intel Xeon).", "r²SCAN single point with exchange couplings (16 atoms, 60 k-points, spin-polarised): 6.1 min on 32 vCPUs (Intel Xeon).", "UppASD, classical Heisenberg Monte Carlo temperature scan with the model's ground state (2 spins and 42 couplings per cell, supercells of some thousands of spins): 33 s on 16 vCPUs (Intel Xeon).", "Together these used 3.5 vCPU-hours."]}}